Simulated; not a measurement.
{"formula": "K2HgGeBr6", "space_group": "R3", "property": "orbital make-up of the electronic states", "method": {"name": "r²SCAN+rVV10, with Löwdin's projections of the states", "program": "our DFT code", "known_error": "In our tests on 61 crystals, our DFT code and VASP agreed within 0.05 eV on a centre and 1 point on a share nine times in ten, but another choice of orbitals often changes a share by 10 to 60% of itself, and typically moves a centre by 0.1 eV, or by 0.3 for an early metal's d and 0.7 for a metal's p."}, "notes": ["Our DFT code projects the states on free atoms' orbitals, made orthogonal by Löwdin's method, and our own script averages over energy, so counts and shares are approximate.", "A shell's centre is the mean energy of the middle 80% of its filled states, over all its element's atoms, and its marks are the means around their 10% and 90% points. Its count includes its share of the bonds, so a formally empty shell has one too.", "Energies are from the valence-band top, and states are counted down to −17 eV. A shell may have gaps between its marks, so its centre is a mean and needn't be a level. Weight in a distant band can pull a mark far out, and the centre too.", "The shares of the highest filled and the lowest empty state are means over any states that are degenerate with them. Those within 0.3 eV can differ, since a flatter band nearby can outweigh that state.", "These states are calculated without spin–orbit coupling, which would split Br 4p and Hg 5d."], "caution": "Some of these results are doubtful; see the notes after them.", "values": {"filled_shells": {"K 3p": {"electrons_per_atom": 6.0, "centre_eV": -13.16, "lower_mark_eV": -13.2, "upper_mark_eV": -13.1}, "Hg 5d": {"electrons_per_atom": 10.0, "centre_eV": -6.51, "lower_mark_eV": -6.8, "upper_mark_eV": -5.5}, "Ge 4s": {"electrons_per_atom": 1.9, "centre_eV": -6.51, "lower_mark_eV": -9.7, "upper_mark_eV": -0.4}, "Ge 4p": {"electrons_per_atom": 1.7, "centre_eV": null, "lower_mark_eV": null, "upper_mark_eV": -2.3}, "Br 4p": {"electrons_per_atom": 5.5, "centre_eV": -2.33, "lower_mark_eV": -4.4, "upper_mark_eV": -1.4}}, "shares_within_0.3_eV_of_the_valence_band_top_percent": {"Br 4p": 70, "Ge 4s": 22, "Hg 5d": 4, "Ge 4p": 1, "the rest": 3}, "shares_within_0.3_eV_of_the_conduction_band_bottom_percent": {"Ge 4p": 25, "Br 4p": 25, "Ge 4s": 1, "the rest": 49}, "shares_of_the_highest_filled_state_percent": {"Br 4p": 71, "Ge 4s": 21, "Hg 5d": 5, "the rest": 4}, "shares_of_the_lowest_empty_state_percent": {"Ge 4p": 28, "Br 4p": 22, "the rest": 50}}, "structure": {"cell": {"a": 7.717, "c": 18.475}, "sites": [["K", "3a", 0, 0, 0], ["K", "3a", 0, 0, 0.4993], ["Hg", "3a", 0, 0, 0.265], ["Ge", "3a", 0, 0, 0.7656], ["Br", "9b", 0.0073, 0.4226, 0.5198], ["Br", "9b", 0.0878, 0.7542, 0.3538]], "relaxed_in": "r²SCAN+rVV10", "starting_structure": "a calculated one from the Alexandria database"}, "ground_state": {"method": "r²SCAN+rVV10", "program": "our DFT code", "energy_above_hull_meV_per_atom": 48, "magnetic_order": "none"}, "notes_on_the_results": {"notes": ["Part of Ge 4p lies far down, among the s bands, which pull its lower mark down to −14.7 eV, and can pull its centre too, which comes out at −5.01 eV, so neither is given as a value.", "The highest energy at which K 3p holds most of the states is −13.09 eV, and the next band begins 4.80 eV above that.", "The rest of the states lies in shells that aren't named, such as most elements' outer s, or in no orbital, as between the atoms. At the conduction-band bottom it is so large that the named shells are a poor description. Most metals' empty p shells aren't projected on, so their neighbours' counts and shares take in part of that weight.", "The remaining notes are on the crystal's structure and ground state.", "The crystal's relaxation moved far from the starting structure.", "At its size, the gap in r²SCAN+rVV10 is typically 20 to 40% too narrow, by our tests, and can be under half the real one."]}, "run_times": {"this_property": ["Our DFT code, r²SCAN+rVV10 single point with density of states (10 atoms, 4×4×4 k-mesh, 9×9×9 k-mesh for the density of states): 46 s on 16 vCPUs (Intel Xeon)."]}}